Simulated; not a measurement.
{"formula": "BaYbPBr", "space_group": "R3m", "property": "band gap", "method": {"name": "HSE06, without phonons or spin–orbit coupling", "program": "dft", "known_error": "In our tests on two compounds of divalent ytterbium, HSE06's gap without spin–orbit coupling was 0.3 and 0.85 eV narrower than the measured one."}, "notes": ["HSE06 with spin–orbit coupling isn't set up here for magnets.", "Spin–orbit coupling, which is left out, may change this gap.", "Coordinates of k are in the reciprocal axes of the conventional cell.", "The remaining notes are on the crystal's structure and ground state.", "r²SCAN binds trivalent Yb too weakly, by about 0.6 eV for each Yb atom beyond its usual error, and divalent YbCl₂ by 0.4, in our tests against measurement."], "caution": "Some of these results are doubtful; see the notes after them.", "values": {"band_gap_eV": 0.97, "gap_type": "indirect", "valence_top_at": "Γ", "conduction_bottom_at": "zone-boundary point k = (0, 0.5, 1)", "least_direct_gap_eV": 1.05, "least_direct_gap_at": "zone-boundary point k = (0, 0.5, 1)", "band_gap_with_spin_orbit_eV": null}, "structure": {"cell": {"a": 4.339, "c": 22.158}, "sites": [["Ba", "3a", 0, 0, 0], ["Yb", "3a", 0, 0, 0.4759], ["P", "3a", 0, 0, 0.7504], ["Br", "3a", 0, 0, 0.2287]], "relaxed_in": "r²SCAN+rVV10", "starting_structure": "a calculated one from the Open Quantum Materials Database"}, "ground_state": {"method": "r²SCAN+rVV10", "program": "dft", "energy_above_hull_meV_per_atom": 94, "band_gap_eV": 0.0, "band_gap_with_spin_orbit_eV": 0.0, "magnetic_order": "ferromagnetic", "kind_of_order_is_decided_in_this_method": false}, "notes_on_the_results": {"notes": ["HSE06 loses the moments that r²SCAN+rVV10 has, so its result is for a state without any.", "The structure was relaxed as a metal's, since r²SCAN+rVV10 leaves it no gap.", "The remaining notes are on the crystal's structure and ground state.", "The magnetic order is undecided, since no order with opposed spins was tried. DFT often gives a metal weak moments that the real one lacks, so this one's may not be real.", "r²SCAN puts ytterbium's filled 4f states too high, which often closes a gap, and then makes its magnetic order unreliable. In that functional the crystal's electrons nearly fill whole bands, so the real one may well be a semiconductor.", "Spin–orbit coupling takes the ground state's density of states at the Fermi level from 0.79 to 0.35 per eV per atom. So large a change may come from a sharp peak, and is then unreliable.", "Its moment on Yb probably comes from its 4f states lying too high, since divalent Yb has none."]}, "run_times": {"this_property": ["HSE06 single point with band energies, 2 runs (4 atoms, 108 k-points, spin-polarised): 1.7 min (bands at 4 k-points) and 2.5 min (bands at 5 k-points) on 16 vCPUs (Intel Xeon)."]}}